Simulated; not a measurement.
{"formula": "TlAcSeS", "space_group": "R3m", "property": "band gap", "method": {"name": "HSE06, without phonons or spin–orbit coupling, but for the values that name the coupling", "program": "dft", "known_error": "In our tests on 150 semiconductors to which it gave 1 to 4 eV, HSE06 missed the measured gap by 0.3 eV on average, and was up to about 1 eV too narrow in ionic ones."}, "notes": ["The change that spin–orbit coupling makes to the gap is from HSE06 made self-consistent with it.", "In our tests on 16 gaps under 4 eV, HSE06 with the coupling was 0.2 eV narrower than measured on average, and it can be 1 eV narrower in an ionic crystal.", "Coordinates of k are in the reciprocal axes of the conventional cell."], "values": {"band_gap_eV": 2.61, "gap_type": "direct", "valence_top_at": "zone-boundary point k = (0, 0, 1.5)", "conduction_bottom_at": "zone-boundary point k = (0, 0, 1.5)", "least_direct_gap_eV": 2.61, "band_gap_with_spin_orbit_eV": 2.46, "least_direct_gap_with_spin_orbit_eV": 2.46}, "structure": {"cell": {"a": 4.477, "c": 22.332}, "sites": [["Tl", "3a", 0, 0, 0], ["Ac", "3a", 0, 0, 0.4966], ["Se", "3a", 0, 0, 0.2424], ["S", "3a", 0, 0, 0.764]], "relaxed_in": "r²SCAN+rVV10", "starting_structure": "a calculated one from the Alexandria database"}, "ground_state": {"method": "r²SCAN+rVV10", "program": "dft", "energy_above_hull_meV_per_atom": 49, "band_gap_eV": 2.31, "band_gap_with_spin_orbit_eV": 2.19, "magnetic_order": "none"}, "run_times": {"this_property": ["HSE06 single point with band energies (4 atoms, 75 k-points, bands at 6 k-points): 21 s on 16 vCPUs (AMD EPYC).", "HSE06 single point (4 atoms, 32 k-points): 5 s on 16 vCPUs (AMD EPYC).", "HSE06+SOC single point (4 atoms, 32 k-points): 1.9 min on 16 vCPUs (AMD EPYC).", "Together these used 37 vCPU-minutes."]}}